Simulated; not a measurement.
{"formula": "MnPdGa2", "space_group": "P4/mmm", "property": "magnetic ground state among collinear orders", "method": {"name": "r²SCAN", "program": "dft", "known_error": "On metals of V to Ni other than oxides and halides in our tests, it told rightly whether a magnet has a net moment or is an antiferromagnet in 82 of 96, made strong magnets' net moments 14% too large on average, and gave moments to 13 of 22 that have no magnetic order. Its competing phases and elements may have used any of our builds. Put on one zero, their energies agreed within 0.13 meV per atom in nine of ten, but about one magnetic run in fifty ended in another state."}, "notes": ["The moments are spins alone, and a site's is that within a sphere whose radius is about 0.4 of its atom's shortest bond.", "Plain r²SCAN's moments in the antiferromagnetic metals that we tested were about right where the measured ones are large, but 1 to 2 μB too high where those are about 2 μB or less. Plain r²SCAN also gives moments, small or large, to many metals that have no magnetic order."], "caution": "Some of these results are doubtful; see the notes after them.", "structure": {"cell": {"a": 2.888, "c": 6.876}, "sites": [["Mn", "1a", 0, 0, 0], ["Pd", "1b", 0, 0, 0.5], ["Ga", "2h", 0.5, 0.5, 0.2494]], "relaxed_in": "r²SCAN", "starting_structure": "a calculated one from the Alexandria database"}, "values": {"magnetic_order": "antiferromagnetic", "kind_of_order_is_decided_in_this_method": true, "net_moment_μB_per_formula_unit": 0.0, "site_moments_μB": {"Mn": [3.41, -3.41], "Ga": [0.08, -0.08]}, "list_of_orders": [{"order": "the ground state's order (spins opposed in none of the Mn–Mn pairs at 2.90 Å, none at 4.10 Å and all at 6.84 Å)", "energy_meV_per_magnetic_atom": -7.0}, {"order": "spins opposed in none of the Mn–Mn pairs at 2.90 Å, none at 4.10 Å and half at 6.84 Å", "energy_meV_per_magnetic_atom": -1.4}, {"order": "parallel spins", "energy_meV_per_magnetic_atom": 0}, {"order": "spins opposed in 1/4 of the Mn–Mn pairs at 2.90 Å, half at 4.10 Å and none at 6.84 Å", "energy_meV_per_magnetic_atom": 38}, {"order": "spins opposed in all of the Mn–Mn pairs at 2.90 Å, none at 4.10 Å and none at 6.84 Å", "energy_meV_per_magnetic_atom": 81}]}, "ground_state": {"method": "r²SCAN", "program": "dft", "energy_above_hull_meV_per_atom": 64}, "notes_on_the_results": {"notes": ["By their coarse meshes of k-points, the list's energies can be several meV off.", "Spins are parallel out to 6.46 Å, and opposed in all of the Mn–Mn pairs at 6.88 Å and in all at 7.46 Å. The spins form alternating (001) layers, 6.9 Å apart.", "This is the lowest state found from nine collinear starts. The list's distances and energies, per Mn, are from rougher runs with fewer k-points, on the structure relaxed from parallel spins. With the two compared states relaxed and with the full k-points, this state lies 10.5 meV per Mn below parallel spins. The list leaves out further states, from +67 up."]}}